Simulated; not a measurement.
{"material": "amorphous Ge₁₆Se₅₄S₃₀", "nominal_atomic_percent": {"Ge": 16.0, "S": 30.0, "Se": 54.0}, "how_its_cells_were_made": "A learned potential (a NEP) cooled 6 melts of about 100 atoms (starting temperature 1200 K) at 0.7 K/ps, under 0.3 GPa, and another, PET-MAD, annealed them. VASP, in r²SCAN+rVV10 without spin, then relaxed each glass's atoms and volume at 0 K. The melts were cooled under a load, which was chosen to bring six trial glasses near their measured densities. So fast a quench leaves more disorder than a real glass has, and the composition may really crystallise or unmix.", "cell": "Number 3 of 6. One cell's values scatter about the glass's.", "atoms_in_the_cell": {"Ge": 16, "S": 30, "Se": 54}, "structure": {"method": "A learned potential's quench, last relaxed in r²SCAN+rVV10 by our DFT code.", "cubic_cell_side_angstrom": 14.467, "positions_angstrom": {"Ge": [[4.96, 5.12, 3.66], [9.65, 4.64, 2.49], [13.12, 0.02, 5.82], [8.97, 4.65, 14.04], [5.0, 12.37, 13.34], [11.18, 1.71, 10.69], [5.67, 10.88, 4.22], [9.49, 0.87, 8.4], [6.65, 6.52, 12.37], [8.08, 6.01, 5.34], [10.75, 12.72, 0.03], [8.71, 10.69, 2.24], [11.53, 6.45, 4.86], [3.41, 5.93, 11.64], [4.17, 9.03, 12.95], [1.5, 5.96, 4.26]], "S": [[3.48, 10.31, 4.46], [5.58, 13.07, 3.76], [1.98, 0.01, 4.9], [8.42, 6.06, 1.24], [9.93, 1.12, 12.45], [8.48, 7.75, 12.01], [4.09, 13.44, 11.59], [5.33, 6.39, 10.59], [14.39, 11.46, 6.01], [3.69, 9.28, 7.65], [10.26, 9.06, 2.03], [7.18, 4.36, 12.75], [9.62, 7.61, 5.11], [7.76, 14.33, 9.51], [0.43, 4.58, 7.25], [13.08, 2.46, 13.34], [5.29, 14.1, 5.6], [2.05, 5.14, 10.03], [13.23, 2.46, 11.32], [1.81, 1.4, 6.35], [8.74, 11.81, 0.31], [4.62, 1.15, 8.9], [3.24, 6.38, 2.95], [0.6, 3.91, 4.03], [11.51, 4.87, 6.47], [3.6, 8.67, 5.68], [12.86, 8.82, 9.37], [3.31, 3.86, 9.1], [3.11, 1.88, 9.95], [1.02, 0.02, 13.21]], "Se": [[0.71, 13.83, 11.08], [1.68, 6.3, 6.61], [10.73, 10.34, 11.63], [0.09, 7.62, 3.26], [2.21, 7.88, 12.32], [14.46, 0.2, 3.85], [13.21, 8.11, 5.11], [9.83, 3.06, 9.26], [6.51, 1.5, 10.22], [4.65, 1.73, 2.71], [1.62, 9.48, 8.42], [6.99, 9.91, 5.93], [6.78, 11.12, 12.36], [1.34, 3.4, 2.04], [7.3, 5.56, 7.55], [11.46, 14.29, 9.25], [10.32, 13.39, 12.24], [9.21, 12.12, 4.07], [5.87, 3.67, 2.02], [0.45, 5.03, 0.51], [11.36, 1.6, 5.45], [9.4, 0.47, 6.06], [5.01, 5.74, 7.04], [1.07, 11.72, 7.94], [3.74, 4.32, 13.34], [9.37, 8.88, 8.54], [11.19, 14.24, 1.84], [9.08, 14.11, 2.84], [1.45, 3.74, 13.33], [2.37, 12.16, 11.02], [13.51, 0.35, 14.01], [9.22, 10.81, 9.86], [12.37, 12.27, 6.32], [5.24, 9.96, 11.02], [13.01, 5.48, 7.95], [9.73, 2.85, 0.92], [12.03, 10.34, 2.2], [7.09, 11.77, 7.44], [4.6, 3.88, 5.66], [9.75, 6.32, 10.94], [6.43, 10.0, 2.16], [0.16, 0.59, 7.63], [3.49, 10.82, 14.36], [10.86, 5.22, 12.72], [5.99, 14.03, 0.22], [5.63, 7.62, 14.21], [12.78, 10.71, 10.53], [11.84, 5.48, 2.72], [4.0, 0.85, 0.68], [11.54, 9.14, 7.63], [12.5, 11.11, 0.02], [6.45, 6.94, 3.95], [4.92, 12.6, 7.13], [8.79, 3.9, 4.56]]}}, "density": {"method": "The volume that VASP's r²SCAN+rVV10 gave after the learned potential's quench.", "known_error": "It was about 4% under the measured density in 32 chalcogenide glasses and films.", "g_per_cm3": 3.5}, "thermal_conductivity": {"method": "Calculated by the harmonic theory of Allen and Feldman, in r²SCAN+rVV10 without spin, by our plane-wave PAW DFT code. That relaxed the cell's atoms again at its volume, to 0.003 eV/Å, and found its force constants by perturbation theory, at 300 eV and Γ. They were interpolated to 4×4×4 wavevectors, with the long-ranged forces of the Born charges. A mode's diffusivity sums its couplings to the others by the heat flux, and we gave that sum's delta function a Gaussian's standard deviation of 0.45 meV, which is four spacings of the lower half of the modes. The modes have Bose–Einstein statistics, and the structure is frozen at every temperature. Anharmonicity, the long free paths of sound waves, any electrons' heat and a film's interfaces are left out.", "known_error": "It usually reads low, and it failed its check on changes. For about 35 chalcogenide glasses and films at room temperature, it gave a median of about 0.75 of the measured value, and 0.6 to 1.15 for eight in ten. Most bulk selenides read about 0.7, as did Ge₂Sb₂Te₅, the best-measured film, while one laboratory's films and two Te-rich glasses mostly read high. It followed the changes among bulk Ge–Ga–Se glasses, but among like tellurides it did worse than assuming none. Other temperatures are unchecked, and many such glasses soften or crystallise below 600 K.", "at_300_k_w_per_m_k": 0.115, "along_x_y_and_z_at_300_k_w_per_m_k": [0.132, 0.101, 0.114], "by_temperature_w_per_m_k": {"100 K": 0.105, "150 K": 0.111, "200 K": 0.113, "250 K": 0.115, "300 K": 0.115, "400 K": 0.116, "500 K": 0.117, "600 K": 0.117}}, "dielectric_response": {"method": "Perturbation theory in r²SCAN+rVV10 by our DFT code, on one shifted k-point, with the ions' part from the harmonic modes at Γ. One soft mode can dominate that part in a cell.", "known_error": "These weren't checked against measurements, and defect levels in a quenched cell's gap can inflate them. In 99 chalcogenide cells the electronic constant was a median 6% above that of a method in VASP, and the static one 9%.", "electronic_dielectric_constant": 5.47, "static_dielectric_constant": 6.7, "mean_born_charges_e": {"Ge": 2.28, "S": -0.61, "Se": -0.34}}, "run_times": ["r²SCAN+rVV10 relaxation, perturbation theory with a field and Allen–Feldman sums in our DFT code (100 atoms): 1,114 s on 16 vCPUs (AMD EPYC)."]}